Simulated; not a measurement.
{"series": "Ge in place of Al at the grain boundaries of RhAl (CsCl type)", "what_changes": "the boundary", "about": "These values are gathered from the members' own records, and the series may have further members that aren't given here. A pair of members is compared in the methods that have both. The methods disagree on it if two put it in opposite orders, each by more than any stated margin, and it's otherwise too close to tell if one is within that margin. Signs are counted likewise. A percentage is null where the mean size is within the margin. Agreement between methods doesn't show that they're right.", "quantities": [{"quantity": "segregation energy, in eV: the guest's lowest form at the boundary less its lowest in the bulk, so negative where it's bound", "methods_and_checks": ["r²SCAN relaxations, from a learned potential's search, with the other methods as single points on those structures, scaled to their own lattices. They're at 0 K, with one guest in a small periodic cell. A guest is kept to its named sort of site, in the bulk too, though it may prefer another. In our tests on 6 cases in conducting compounds, twice the area moved the lowest segregation energy by 0.03 eV on average (3% of the mean size, and at most 0.05 eV), and the change in the work of separation by 0.02 eV on average (2% of the mean size, and at most 0.03 eV). Harder searches on other potentials found a form over 0.05 eV lower, in the bulk or at the boundary, in 1 of 20 random cases, and on the faces in 1 of 20. The wider cells were of NiAl, RuAl and TiN, the searches were in those, ZrN and TaN, and neither had a silicide or an antisite. Too few measurements could be compared to pass or fail our segregation energies in conducting compounds. Against the only one, a loosely measured free energy in NiAl, r²SCAN bound the guest too strongly, by 438% of the measured size."], "members": [{"member": "Σ3 (112)[1-10] symmetric tilt boundary", "r²SCAN": -0.54, "PBEsol": -0.51, "RPBE": -0.5}, {"member": "Σ5 (310)[001] symmetric tilt boundary", "r²SCAN": -0.74, "PBEsol": -0.68, "RPBE": -0.67}, {"member": "Σ3 (111)[1-10] symmetric tilt boundary", "r²SCAN": -0.85, "PBEsol": -0.77, "RPBE": -0.75}], "agreement": {"margin": 0.05, "all methods": {"on_each_member's_sign": {"agree": 3, "disagree": 0}, "on_each_pair's_order": {"agree": 3, "disagree": 0}}, "PBEsol against r²SCAN": {"on_each_member's_sign": {"agree": 3, "disagree": 0}, "on_each_pair's_order": {"agree": 3, "disagree": 0}, "mean_difference": 0.0567, "mean_absolute_difference_as_percent_of_the_mean_size": 8.0, "mean_absolute_difference_in_changes_between_members_as_percent_of_their_mean_size": 16.1}, "RPBE against r²SCAN": {"on_each_member's_sign": {"agree": 3, "disagree": 0}, "on_each_pair's_order": {"agree": 3, "disagree": 0}, "mean_difference": 0.07, "mean_absolute_difference_as_percent_of_the_mean_size": 9.9, "mean_absolute_difference_in_changes_between_members_as_percent_of_their_mean_size": 19.4}}}, {"quantity": "change in the ideal work of separation, in eV for each guest, when the boundary is parted into two free faces, with the guest in its lowest form on or just under either face", "methods_and_checks": ["r²SCAN relaxations, from a learned potential's search, with the other methods as single points on those structures, scaled to their own lattices. They're at 0 K, with one guest in a small periodic cell. A guest is kept to its named sort of site, in the bulk too, though it may prefer another. In our tests on 6 cases in conducting compounds, twice the area moved the lowest segregation energy by 0.03 eV on average (3% of the mean size, and at most 0.05 eV), and the change in the work of separation by 0.02 eV on average (2% of the mean size, and at most 0.03 eV). Harder searches on other potentials found a form over 0.05 eV lower, in the bulk or at the boundary, in 1 of 20 random cases, and on the faces in 1 of 20. The wider cells were of NiAl, RuAl and TiN, the searches were in those, ZrN and TaN, and neither had a silicide or an antisite. Too few measurements could be compared to pass or fail our changes to cohesion in conducting compounds. r²SCAN had the right sign for 0 of 2 guests that mechanical tests find to strengthen NiAl's boundaries, or for 2 of 2 with the guest left where the cut finds it. No other compound was checked."], "members": [{"member": "Σ3 (112)[1-10] symmetric tilt boundary", "r²SCAN": -1.12, "PBEsol": -1.0, "RPBE": -1.04}, {"member": "Σ5 (310)[001] symmetric tilt boundary", "r²SCAN": -0.96, "PBEsol": -0.87, "RPBE": -0.95}, {"member": "Σ3 (111)[1-10] symmetric tilt boundary", "note": "So its faces are metastable, and the value of a guest that disturbs them is unsure by up to about 0.3 eV. ", "r²SCAN": -1.09, "PBEsol": -0.98, "RPBE": -1.08}], "agreement": {"margin": 0.05, "all methods": {"on_each_member's_sign": {"agree": 3, "disagree": 0}, "on_each_pair's_order": {"agree": 2, "disagree": 0, "too_close_to_tell": 1}}, "PBEsol against r²SCAN": {"on_each_member's_sign": {"agree": 3, "disagree": 0}, "on_each_pair's_order": {"agree": 2, "disagree": 0, "too_close_to_tell": 1}, "mean_difference": 0.107, "mean_absolute_difference_as_percent_of_the_mean_size": 10.1, "mean_absolute_difference_in_changes_between_members_as_percent_of_their_mean_size": 18.8}, "RPBE against r²SCAN": {"on_each_member's_sign": {"agree": 3, "disagree": 0}, "on_each_pair's_order": {"agree": 2, "disagree": 0, "too_close_to_tell": 1}, "mean_difference": 0.0333, "mean_absolute_difference_as_percent_of_the_mean_size": 3.2, "mean_absolute_difference_in_changes_between_members_as_percent_of_their_mean_size": 43.8}}}]}